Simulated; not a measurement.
{"formula": "Ra3MnTa2O9", "space_group": "P-3m1", "property": "Bader charges", "method": {"name": "r²SCAN+U (U = 1.7 eV on Mn), with Bader's analysis of the density", "program": "our DFT code", "known_error": "In our tests on over 100 crystals, our DFT code's and VASP's mean charges of an element differed by 0.01 e in the median, and by about 0.3 e at most, in perchlorates, where our DFT code's match a calculation with all the electrons."}, "notes": ["A Bader charge is not an oxidation state: in a salt it's usually smaller, and in an alloy it also counts how the atoms share the space.", "Our own script averages the atoms' charges, and gives any maximum of the density on a bond between two like atoms of a non-metal or metalloid to those atoms.", "The values leave out spin–orbit coupling.", "The remaining notes are on the crystal's structure and ground state.", "Nearly all the compounds of Ra from which the hull is built are copies of like elements' compounds, so a missing competing phase is likelier than usual.", "In our tests on oxides of divalent Mn or Ni, the gap in r²SCAN with a U was mostly too narrow, by up to 1.8 eV.", "r²SCAN+U can choose the wrong magnetic order, or give one to a crystal that really has none."], "values": {"mean_charges_e": {"Ra": 1.63, "Mn": 1.56, "Ta": 2.94, "O": -1.37}, "mean_basin_volumes_Å3": {"Ra": 24.1, "Mn": 10.0, "Ta": 9.1, "O": 13.2}}, "structure": {"cell": {"a": 5.902, "c": 7.262}, "sites": [["Ra", "1a", 0, 0, 0], ["Ra", "2d", "1/3", "2/3", 0.337], ["Mn", "1b", 0, 0, 0.5], ["Ta", "2d", "1/3", "2/3", 0.828], ["O", "3e", 0.5, 0, 0], ["O", "6i", 0.1757, 0.8243, 0.6817]], "relaxed_in": "r²SCAN+U (U = 1.7 eV on Mn)", "starting_structure": "a guess, made by putting other elements into another crystal's structure, with its cell estimated from like compounds, by learned potentials and a fit to DFT's volumes"}, "ground_state": {"method": "r²SCAN+U", "program": "our DFT code", "energy_above_hull_meV_per_atom": 0, "magnetic_order": "antiferromagnetic"}, "run_times": {"this_property": ["Our DFT code, r²SCAN+U single point with Bader charges (30 atoms, 120 k-points, spin-polarised): 1.8 min on 16 vCPUs (Intel Xeon)."]}}